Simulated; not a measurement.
{"formula": "VRh6Al", "space_group": "P4/mmm", "property": "orbital make-up of the electronic states", "method": {"name": "r²SCAN, with Löwdin's projections of the states", "program": "our DFT code", "known_error": "In our tests on 61 crystals, our DFT code and VASP agreed within 0.05 eV on a centre and 1 point on a share nine times in ten, but another choice of orbitals often changes a share by 10 to 60% of itself, and typically moves a centre by 0.1 eV, or by 0.3 for an early metal's d and 0.7 for a metal's p."}, "notes": ["Our DFT code projects the states on free atoms' orbitals, made orthogonal by Löwdin's method, and our own script averages over energy, so counts and shares are approximate.", "A shell's centre is the mean energy of the middle 80% of its filled states, over all its element's atoms, and its marks are the means around their 10% and 90% points. Its count includes its share of the bonds, so a formally empty shell has one too.", "Energies are from the Fermi level, and states are counted down to −12 eV, or −17 for V 3d and Al 3p. A shell may have gaps between its marks, so its centre is a mean and needn't be a level. Weight in a distant band can pull a mark far out, and the centre too.", "Densities of states are of both spins, and are converged to about 5%, except beside narrow peaks and in dips. Those at the Fermi level are averaged over about 0.1 eV, so beside a steep edge they take in its tail.", "The rest of the states lies in shells that aren't named, such as most elements' outer s, or in no orbital, as between the atoms. Most metals' empty p shells aren't projected on, so their neighbours' counts and shares take in part of that weight."], "values": {"filled_shells": {"V 3d": {"electrons_per_atom": 3.7, "centre_eV": -2.25, "lower_mark_eV": -4.9, "upper_mark_eV": -0.4}, "Rh 4d": {"electrons_per_atom": 8.2, "centre_eV": -2.93, "lower_mark_eV": -5.2, "upper_mark_eV": -0.7}, "Al 3p": {"electrons_per_atom": 2.1, "centre_eV": -3.96, "lower_mark_eV": -6.0, "upper_mark_eV": -1.1}}, "states_at_the_fermi_level_per_eV_per_atom": 0.67, "mean_states_per_eV_per_atom_in_ranges_from_the_fermi_level": {"−1.5 to 0 eV": 1.26, "−0.3 to 0 eV": 0.88, "0 to 0.3 eV": 0.6, "0 to 1.5 eV": 0.92}, "shares_at_the_fermi_level_percent": {"Rh 4d": 72, "V 3d": 13, "Al 3p": 1, "the rest": 13}, "states_at_the_fermi_level_per_eV_per_atom_of_its_element": {"V 3d": 0.71, "Rh 4d": 0.65, "Al 3p": 0.077}}, "structure": {"cell": {"a": 5.358, "c": 3.771}, "sites": [["V", "1a", 0, 0, 0], ["Rh", "2f", 0, 0.5, 0], ["Rh", "4k", 0.2472, 0.2472, 0.5], ["Al", "1c", 0.5, 0.5, 0]], "relaxed_in": "r²SCAN", "starting_structure": "a calculated one from the Alexandria database"}, "ground_state": {"method": "r²SCAN", "program": "our DFT code", "energy_above_hull_meV_per_atom": 30, "magnetic_order": "none"}, "notes_on_the_results": {"notes": ["Within 1.5 eV of the Fermi level the density of states, per eV and atom and averaged over about 0.1 eV, is highest (1.81) at −0.95 eV. It stays above half of that from −2.28 to −0.18 eV, which reaches beyond those 1.5 eV. Within 1.5 eV of the Fermi level it is lowest (0.57) at +0.30 eV."]}, "run_times": {"this_property": ["Our DFT code, r²SCAN single point with density of states (8 atoms, 490 k-points, 2,448-point k-mesh for the density of states): 33 s on 4 vCPUs (AMD EPYC)."]}}